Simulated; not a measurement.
{"formula": "FeRh4Ir4", "space_group": "I4/mmm", "property": "magnetic ground state among collinear orders", "method": {"name": "r²SCAN", "program": "dft", "known_error": "On metals of V to Ni other than oxides and halides in our tests, it told rightly whether a magnet has a net moment or is an antiferromagnet in 82 of 96, made strong magnets' net moments 14% too large on average, and gave moments to 13 of 22 that have no magnetic order. Its competing phases and elements may have used any of our builds. Put on one zero, their energies agreed within 0.13 meV per atom in nine of ten, but about one magnetic run in fifty ended in another state."}, "notes": ["The moments are spins alone, and a site's is that within a sphere whose radius is about 0.4 of its atom's shortest bond.", "The values with spin–orbit coupling rest on a further run, with no atom moved and the spins started along c. All the others leave it out.", "The polarisation is averaged over about 0.1 eV.", "Moments that are too large can reverse the polarisation's sign, as they do in iron.", "r²SCAN puts the magnetic metals Cr, Fe and Co too low in energy beside many of their compounds, so one that has been made can seem unstable, most of all where that element is among its competing phases.", "In our tests r²SCAN made most magnetic metals' net moments too large, a few by over half. A weak moment can be several times too large, and even a large one may not be real."], "caution": "Some of these results are doubtful; see the notes after them.", "values": {"magnetic_order": "ferromagnetic", "kind_of_order_is_decided_in_this_method": true, "net_moment_μB_per_formula_unit": 2.07, "magnetisation_T": 0.19, "site_moments_μB": {"Fe": 3.11, "Rh": -0.05, "Ir": -0.18}, "spin_polarisation_at_fermi_level_percent": 10, "with_spin_orbit": {"sizes_of_spin_moments_μB": {"Fe": 3.11, "Ir": 0.16}, "net_spin_moment_μB_per_formula_unit": 2.16}, "without_it_on_the_same_k_points": {"sizes_of_spin_moments_μB": {"Fe": 3.12, "Ir": 0.17}, "net_spin_moment_μB_per_formula_unit": 2.12}, "list_of_orders": [{"order": "parallel spins", "energy_meV_per_magnetic_atom": 0}, {"order": "spins opposed in none of the Fe–Fe pairs at 3.80 Å and 1/4 at 6.02 Å", "energy_meV_per_magnetic_atom": 39}, {"order": "spins opposed in none of the Fe–Fe pairs at 3.80 Å and half at 6.02 Å", "energy_meV_per_magnetic_atom": 75}, {"order": "spins opposed in all of the Fe–Fe pairs at 3.80 Å and half at 6.02 Å", "energy_meV_per_magnetic_atom": 93}]}, "structure": {"cell": {"a": 8.077, "c": 3.799}, "sites": [["Fe", "2a", 0, 0, 0], ["Rh", "8i", 0.3298, 0, 0], ["Ir", "8h", 0.3347, 0.3347, 0]], "relaxed_in": "r²SCAN", "starting_structure": "a calculated one from the Alexandria database"}, "ground_state": {"method": "r²SCAN", "program": "dft", "energy_above_hull_meV_per_atom": 23}, "notes_on_the_results": {"notes": ["By their coarse meshes of k-points, the list's energies can be several meV off.", "This is the lowest state found from six collinear starts. The list's distances and energies, per Fe, are from rougher runs with fewer k-points, on the structure relaxed from parallel spins. With the two compared states relaxed and with the full k-points, the best other state of short period (spins opposed in none of the pairs at 3.80 Å and half at 6.02 Å) lies 77 meV per Fe higher. An order that turns over less often, as with two layers up and two down, or unevenly, as with one spin in four, lies closer to parallel spins, at +39 meV per Fe in the rougher runs, but isn't counted as the best other state. The list leaves out further states, from +98 up."]}}